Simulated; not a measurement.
{"property": "binding energies and charge levels of a defect pair", "host": "zinc-blende AlAs", "formula": "AlAs", "space_group": "F-43m", "defect": "C on a site of As next to Te on a site of As", "symbol": "C_As–Te_As", "method": "The defects' values and the gaps are calculated by DFT, and not measured. The main ones are the hybrid HSE06's, with r²SCAN's beside them where those were obtained. The program is the DFT code, a plane-wave PAW code, at 420 eV, with one mean-value k-point in each supercell. In every functional the cell is held at r²SCAN's lattice, and the host's sites and the distances between them are r²SCAN's. At each charge r²SCAN relaxed many starts in the small cell (sites, bonds made or broken, spins and random moves), and the best of those in the main cell. HSE06 then relaxed the best few at the charges that might be stable, with further starts where a carrier might settle on one atom. In the main cell the lowest states' energies add r²SCAN's change from that k-point to a 2×2×2 mesh. Charged cells have Kumagai and Oba's correction (Phys. Rev. B 89, 195205), by our own code, with the static permittivity. Band edges are the perfect crystal's in the same functional, a hybrid's from a coarse mesh plus r²SCAN's change to a fine one, and they aren't shifted to the measured gap. As a check of the size, r²SCAN's lowest structures were relaxed again in the large cell. There is no spin–orbit coupling, dispersion term or vibrational energy. Each run's spin is collinear and fixed. Open shells with no net spin were tried only on dangling bonds in a covalent crystal, or where some moments had turned over by themselves. Holes on separate anions were mostly tried only with parallel spins, so their net spin is undecided.", "known_error": "Against 60 measured levels of pairs, most of them in Si and none a deep one in an oxide, this method's HSE06 missed by 0.09 eV on average and by at most 0.42, so close levels or spins may be in the wrong order, and 14 of the 60 came out metastable or at or beyond a band's edge. Against 18 measured binding energies HSE06 missed by 0.21 eV on average and by at most 0.74, nearly always binding too strongly. Other functionals' values weren't checked against measurements. Levels in wide-gap oxides and nitrides are probably less sure, since they move with the share of exact exchange. The large cell moved about 95% of r²SCAN's levels and bindings by 0.09 eV or less, though it tends to move a layered host's further. Searching 61 defects again, with three times the random moves, found a lower state in HSE06 for 5 of them, by 0.2 to 0.5 eV, and at 7 of 183 stable charges.", "definitions": "The two parts are nearest neighbours of their kinds of site, and an interstitial lies beside its partner or on an atom beside it. A binding energy is the separate parts' energy less the pair's, so it's positive where they attract. At a fixed charge the parts share it in the cheapest way that their counted states allow, which may leave a hole (h⁺) or an electron (e⁻) to the crystal. At a given Fermi level each has its own stable charge, and electrons come and go at that level. A neutral defect is the lowest of its neutral state and its charged ones with their carriers given to the crystal, at the band's edge or self-trapped. Each charge has the lowest sites, shape and spin that were found for it, so a level may join states on unlike sites. Levels are thermodynamic. Stable charges, structures and unlabelled values are HSE06's. A level at or just beyond an edge is of a localised state, and may lie inside the real gap, above all where HSE06's is too narrow. Another functional's values are for the same charges, from its own valence band, and may lie outside its own gap. They're left out where no such state was obtained in it, or its lowest isn't counted. A state isn't counted if a carrier has over 30% of its weight spread on the far half of the atoms, so shallow, hydrogen-like levels are missing, and such a donor or acceptor shows as charged across the gap. Nor is one in which the host breaks down at an extreme charge, by joining its anions with more holes than the parts bring or by further atoms leaving their sites, though most that have a milder charge's shape do count, as do most pairs with v_O at +2. Such states weren't searched in full. A state's energy is its cell's less the perfect cell's, with its electrons exchanged at the valence band's top and no reservoir for its atoms. Its nearest atoms are in Å from its middle. An atom's moment is the spin in its share of the cell, which can be a neighbour's dangling bond's. A small v is a vacancy.", "notes_with_values_in_HSE06_unless_they_name_another_method": [], "band_gap_eV": {"HSE06": 2.09, "r2SCAN": 1.82}, "binding_energies": {"at_fixed_charge": [{"reaction": "C_As(-1) + Te_As(+1) → C_As–Te_As(0)", "binding_eV": {"HSE06": 0.42, "r2SCAN": 0.42, "r2SCAN_in_the_large_cell": 0.4}}], "by_fermi_level_in_HSE06": [{"fermi_level": "the valence band's top", "reaction": "C_As(-1) + Te_As(+1) → C_As–Te_As(0)", "binding_eV": {"HSE06": 0.42}}, {"fermi_level": "mid-gap", "reaction": "C_As(-1) + Te_As(+1) → C_As–Te_As(0)", "binding_eV": {"HSE06": 0.42}}, {"fermi_level": "the conduction band's bottom", "reaction": "C_As(-1) + Te_As(+1) → C_As–Te_As(0)", "binding_eV": {"HSE06": 0.42}}], "between_neutral_defects_in_HSE06": {"binding_eV": {"HSE06": 2.52}, "with_their_carriers_in_the_crystal": ["C_As(-1)", "Te_As(+1)"]}, "further_apart_in_r2SCAN": {"charge": 0, "about": "Some pairings beyond nearest neighbours, on the nearest pair's kinds of site, each relaxed once at its spin, with no search. A negative energy means that it's bound more strongly.", "pairings": [{"sites_apart_Å": 5.68, "energy_above_the_nearest_pair_eV": {"r2SCAN": 0.11}}]}}, "stable_charges_in_HSE06": [0], "charge_transition_levels": [], "parts_alone": {"C_As": {"stable_charges_in_HSE06": [-1], "charge_transition_levels": []}, "Te_As": {"stable_charges_in_HSE06": [1], "charge_transition_levels": []}}, "states": [{"method": "HSE06, with r²SCAN's change to the finer mesh in its energy", "charge": 0, "stable_for_fermi_levels_eV": [0.0, 2.09], "net_spin_μB": 0, "structure": "One C lies on a 4-fold site of As, with 4 Al at 1.99 to 2.02 Å. One Te lies on a 4-fold site of As, with 4 Al at 2.67 to 2.77 Å. Those two atoms are 3.98 Å apart.", "energy_eV": {"HSE06": 2481.216}, "of_which_Kumagai_Oba_correction_eV": 0, "nearest_atoms": ["C -0.01 1.41 -1.41", "Te 0.01 -1.41 1.41", "Al 1.27 0.33 -0.33", "Al -1.16 2.56 -0.23", "Al -1.16 0.22 -2.56", "Al 1.15 2.58 -2.58", "Al -1.56 0.08 2.98", "Al -1.56 -2.98 -0.08", "Al 1.52 -2.98 2.98"]}], "search": {"charges_tried": [-2, -1, 0, 1, 2], "r2SCAN_relaxations_in_the_small_cell": 278, "r2SCAN_relaxations_in_the_main_cell": 10, "HSE06_relaxations": 1}, "host_crystal": {"lattice": "relaxed in r²SCAN", "primitive_cell_Å": ["2.8390 -2.8390 0.0000", "-2.8390 0.0000 -2.8389", "2.8390 2.8390 0.0000"], "atoms_Å": ["Al 0.0000 0.0000 0.0000", "As 1.4195 -1.4195 -1.4195"], "static_permittivity_in_r2SCAN_xx_yy_zz": [10.2, 10.2, 10.2], "supercells": {"small": {"atoms": 64, "nearest_image_Å": 11.4}, "main": {"atoms": 216, "nearest_image_Å": 17.0, "matrix": [[-3, -6, -3], [-3, 0, 3], [-3, 0, -3]], "k_point": [0.23, -0.23, -0.25]}, "large": {"atoms": 512, "nearest_image_Å": 22.7}}}, "run_times": ["search of many r²SCAN relaxations, four at a time, in the small cell, 9 runs (64 atoms): 873 to 1,480 s each on 16 vCPUs (AMD EPYC).", "r²SCAN relaxation, in the main cell, 12 runs: 5 to 13 s each on one H100.", "HSE06 band edges, in the primitive cell (2 atoms): 7 s on 32 vCPUs (AMD EPYC).", "r²SCAN band edges, in the primitive cell, 2 runs (2 atoms): 5 to 24 s each on 32 vCPUs (AMD EPYC).", "HSE06 relaxation, in the main cell, 2 runs: 11 to 15 s each on one H100.", "r²SCAN single point, in the main cell on 2×2×2 k-points, 7 runs: 8 to 9 s each on one H100.", "r²SCAN single point, in the main cell: 4 s on one H100.", "r²SCAN relaxation, in the large cell, 2 runs: 11 to 15 s each on one H100."]}